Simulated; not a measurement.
{"formula": "Ni3Sb2Se2", "space_group": "C2/m", "property": "plasma frequency and Fermi velocity", "method": {"name": "r²SCAN", "program": "The DFT code and BoltzTraP2 26.3.1", "known_error": "In our tests on 28 metals, its plasma frequencies missed the measured ones by 13% in the median and were mostly too high, most of all in the magnets Fe and FeSn, at 1.7 and 2.6 times the measured."}, "notes": ["BoltzTraP2 interpolated the bands from 221 irreducible k-points. The sums over the Fermi surface are at 300 K, without spin–orbit coupling. The plasma frequency is Drude's, unscreened. All electrons are taken to have one mean free path λ, which isn't calculated. Correlations that make electrons heavier are left out."], "values": {"plasma_frequency_eV": 3.53, "rms_fermi_velocity_1e5_m_per_s": 5.17, "resistivity_times_mean_free_path_1e-16_ohm_m2": 22.2, "lowest_plasma_frequency_eV": 2.87, "highest_plasma_frequency_eV": 4.01, "resistivity_times_mean_free_path_along_best_axis_1e-16_ohm_m2": 17.6, "resistivity_times_mean_free_path_along_worst_axis_1e-16_ohm_m2": 31.4}, "structure": {"cell": {"a": 10.991, "b": 8.019, "c": 7.91, "beta": 132.59}, "sites": [["Ni", "4e", 0.25, 0.25, 0], ["Ni", "4g", 0, 0.2072, 0], ["Ni", "4i", 0.4739, 0, 0.6893], ["Sb", "4i", 0.2506, 0, 0.2353], ["Sb", "4i", 0.309, 0, 0.8326], ["Se", "8j", 0.0268, 0.2125, 0.3146]], "relaxed_in": "r²SCAN", "starting_structure": "a guess, made by putting other elements into another crystal's structure, and relaxing or resizing it with learned potentials"}, "ground_state": {"method": "r²SCAN", "program": "dft", "energy_above_hull_meV_per_atom": 53, "magnetic_order": "none"}, "notes_on_the_results": {"notes": ["The plasma frequency is 4.01 eV at 8° from a, 3.61 along b and 2.87 at 8° from the normal to the ab plane, with a root mean square of 3.53. On their own k-mesh, these sums have 0.33 states per eV and atom at the Fermi level.", "The resistivity times λ is 17.6 × 10⁻¹⁶ Ω m² at 6° from a, 21.7 along b and 31.4 at 6° from the normal to the ab plane, with a harmonic mean of 22.2.", "The remaining notes are on the crystal's structure and ground state.", "Another structure of this formula, one from Alexandria in space group C2/m too but with its atoms arranged differently, lies 7 meV per atom below the crystal."]}, "run_times": {"this_property": ["r²SCAN single point with band energies, 3 runs (14 atoms, 180 k-points): from 30 s (bands at 221 k-points) to 62 s (bands at 320 k-points) on 16 vCPUs (Intel Xeon), summing to 2.2 min.", "BoltzTraP2, band interpolation and Boltzmann transport, 2 runs (14 atoms, 5 bands): 5 s (221 irreducible k-points) and 6 s (88 irreducible k-points) on 4 vCPUs (Intel Xeon).", "Together these used 36 vCPU-minutes."]}}